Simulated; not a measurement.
{"material": "amorphous Hf₀.₆Nb₀.₄O₂.₂ on SiGe₃", "family": "amorphous insulators on silicon, germanium and other cubic channels", "design": {"channel": "SiGe3", "host": "Hf", "guest": "Nb", "share": 0.4, "nitrogen": 0}, "what": "band alignment of amorphous Hf₀.₆Nb₀.₄O₂.₂ and SiGe₃(001), as the mean of 10 stacks", "method": "A stack is periodic, with two abrupt interfaces on SiGe₃(001), and has no native oxide, interlayer, hydrogen or fixed charge. The insulator has just enough extra anions to take the electrons of the faces' cut bonds. The channel is an unstrained, ordered cell of eight atoms, and not a random alloy. The insulator was melted and quenched between the faces by the learned potential PET-MAD, with every mass set to 25 u, under restraints that keep the channel whole, its back bonds free of anions, the anions apart and the film unpolarised. Then r²SCAN relaxed it for up to about eight steps at one k-point, with the channel's inner planes held, and lined up the two sides by the potentials at their atoms. The insulator's edges are medians over 6 cells of the glass alone, which PET-MAD quenched and r²SCAN relaxed. They are from PBE0 with 1/ε∞ of exact exchange, in one snapshot of PET-MAD's zero-point and 300 K vibrations. The channel's edges are HSE06's at r²SCAN's lattice, with the valence edge raised as spin–orbit coupling raises r²SCAN's. The code is our DFT code, but for the channel's lattice and spin–orbit shift and the glass's ε∞, which are VASP's. The optical permittivity is from r²SCAN in VASP.", "check_against_measurements": {"summary": "This method failed its check, against internal photoemission from one group on 12 channels and photoemission from seven groups on silicon. Between channels, a change in the insulator's conduction edge over the channel's valence edge was 0.68 eV off (root mean square), where 0.5 was allowed and predicting no change gives 0.70. A change of insulator was 0.69 eV off for electrons, against 0.64, and 0.87 for holes, against 0.92. Without silica, both were about twice as far off as predicting no change. Against internal photoemission, the conduction edges of insulators other than silica lay 0.5 eV too low on silicon, on average, and 0.5 eV too high on germanium. Barriers for holes were 0.7 eV too high on average, and Al₂O₃'s and HfO₂'s on silicon 0.9 to 2.3 eV too high. Nine of the alloy channels weren't compared, SiGe among them. The channel's gap, which the barrier for electrons subtracts, is unchecked, as are the density, the permittivity and the bonds.", "properties": {}}, "caveats": ["The potential feels no long-range field, and it sets where the ions near the interface end up, and so the interface's dipole. Melting eight pairs again in r²SCAN moved their mean barriers by up to 0.7 eV, and the standard errors leave that out.", "A stack has a gap if r²SCAN gives it over 0.3 eV at its one k-point. The others are averaged in, and the mean is unsound if they are the majority.", "By our own rule, a cell is partly crystallised if its cations' strongest Bragg peak is over half a perfect crystal's. Glassy ones have 0.15 to 0.4 of it, and some lie between.", "The hybrid's gaps of these glasses can miss those of real films by about 2 eV either way. Silica's is 9.9 eV against a measured 8.9 (Afanas'ev and Stesmans, 2000)."], "percent_of_stacks_with_a_gap": 100.0, "channel_gap_ev": 0.817, "values": {"electron_barrier_ev": 1.458, "hole_barrier_ev": 3.238, "insulator_gap_ev": 5.513, "density_g_cm3": 6.234, "optical_permittivity": 3.92}, "standard_errors_of_sampling": {"electron_barrier_ev": 0.144, "hole_barrier_ev": 0.14, "insulator_gap_ev": 0.083, "density_g_cm3": 0.124, "optical_permittivity": 0.068}, "standard_deviation_between_stacks_ev": 0.409, "with_the_glass_edges_from": {"r2scan": {"electron_barrier_ev": 0.728, "hole_barrier_ev": 2.342}, "hse06": {"electron_barrier_ev": 1.111, "hole_barrier_ev": 3.046}, "dielectric_dependent_pbe0_at_rest": {"electron_barrier_ev": 1.506, "hole_barrier_ev": 3.432}}, "partly_crystallised_but_counted_with_the_rest": {"stacks": "0 of 10", "cells_of_the_glass": "0 of 6"}, "definitions": "The barrier for holes is the channel's valence edge less the insulator's, and that for electrons is the insulator's conduction edge less the channel's. By our own rule, the glass's valence edge passes over one filled level for every 20 anions, which in oxides usually puts it 0.2 to 0.7 eV under the highest, and with nitrogen can put it further. Its conduction edge passes over up to as many empty levels that are spread over fewer than ten atoms.", "run_times": ["r²SCAN and HSE06 on the channel's crystal in our DFT code (8 atoms): 227 s on 16 vCPUs (AMD EPYC).", "melt, quench and vibrations of the glass with PET-MAD, 6 runs (96 atoms): 1,964 to 2,461 s each on 4 vCPUs (AMD EPYC).", "r²SCAN relaxation of the glass in our DFT code, 6 runs (96 atoms): 124 to 821 s each on 16 vCPUs (AMD EPYC).", "levels of the glass in our DFT code, once with HSE06 and twice with dielectric-dependent PBE0, 6 runs (96 atoms): 454 to 756 s each on 16 vCPUs (AMD EPYC, Intel Xeon).", "melt and quench of the insulator on the channel with PET-MAD, 10 runs (216 atoms): 1,114 to 1,412 s each on 16 vCPUs (AMD EPYC).", "r²SCAN relaxation of the stack in our DFT code, 10 runs (216 atoms): 258 to 770 s each on 16 vCPUs (AMD EPYC, Intel Xeon)."]}